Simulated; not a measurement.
{"formula": "Eu2ZnGe2OS6", "space_group": "P-42_1m", "property": "relaxed structure and ground state", "method": {"name": "vdW-DF2", "program": "VASP 6.6.1", "in_general": "The crystal is relaxed with density functional theory in VASP, a plane-wave PAW code, using vdW-DF2, a nonlocal van der Waals functional, with spin. DFT starts from a learned potential's guess (PET-MAD or PET-OMat) where that lies near the starting structure, and from the starting structure too where the guess goes far. A few collinear magnetic orders are tried wherever a moment survives, and the relaxation keeps the starting symmetry unless such an order lowers it. All this is at 0 K, for perfectly ordered crystals, without zero-point energy, spin–orbit coupling or a Hubbard U. VASP gives the energies, forces and stresses, and our own optimiser moves the atoms and the cell, with the stress corrected for the finite cutoff.", "caveats": ["The ground state's runs didn't search the filling of the open d or f shell, so a state of lower energy, perhaps with a gap, may have been missed."]}, "caution": "Some of these results are doubtful; see the notes after them.", "values": {"volume_Å3_per_atom": 24.44, "density_g_per_cm3": 4.09, "formation_energy_eV_per_atom": -1.344, "band_gap_eV": 0.0, "magnetic_order": "antiferromagnetic", "net_spin_moment_μB_per_formula_unit": 0.0, "largest_atomic_spin_moment_μB": 6.71}, "structure": {"cell": {"a": 9.637, "c": 6.316}, "sites": [["Eu", "4e", 0.8432, 0.6568, -0.0036], ["Ge", "4e", 0.8717, 0.3717, 0.578], ["Zn", "2b", 0.5, 0.5, 0.5], ["S", "8f", 0.6728, 0.4362, 0.7527], ["S", "4e", 0.8664, 0.3664, 0.2233], ["O", "2c", 0, 0.5, 0.7083]], "relaxed_in": "vdW-DF2", "starting_structure": "a measured one from the Crystallography Open Database", "before_relaxation": {"space_group": "P-42_1m", "cell": {"a": 9.384, "c": 6.151}, "sites": [["Eu", "4e", 0.8422, 0.6578, 0.002], ["Ge", "4e", 0.8729, 0.3729, 0.5793], ["Zn", "2b", 0.5, 0.5, 0.5], ["S", "8f", 0.6759, 0.4372, 0.7482], ["S", "4e", 0.8651, 0.3651, 0.2311], ["O", "2c", 0, 0.5, 0.6976]]}}, "measured": ["The calculation began from the structure of COD 7249574 (Wang et al., CrystEngComm, 2024, doi:10.1039/D4CE01051E)."], "notes_on_the_results": {"notes": ["Relaxed Eu₂ZnGe₂OS₆: space group P-42_1m, 24 atoms in the primitive cell, 24.44 Å³ per atom, 4.09 g/cm³", "Neighbours: Eu has 1 O at 2.81 Å and 7 S at 3.10 to 3.17 Å. Ge has 1 O at 1.93 Å and 3 S (1 at 2.24 and 2 at 2.30 Å) [GeOS₃ tetrahedron, angles 99 to 118°]. Zn has 4 S at 2.39 Å [ZnS₄ tetrahedron, angles 96 to 117°]. S1 has 1 Ge at 2.30 Å, 1 Zn at 2.39 Å (Ge–S–Zn 109°) and 2 Eu at 3.10 and 3.13 Å. S2 has 1 Ge at 2.24 Å and 3 Eu (2 at 3.15 and 1 at 3.17 Å). O has 2 Ge at 1.93 Å (130° apart) and 2 Eu at 2.81 Å. The shortest Ge–Ge distance is 3.50 Å, Ge–Zn 3.82 Å and Eu–Ge 3.82 Å.", "Formation energy: −1.344 eV per atom, from bcc Eu (space group Im-3m, antiferromagnetic in vdW-DF2), hcp Zn (space group P6_3/mmc), Ge (space group Fd-3m), O₂ molecules and orthorhombic S₈ (space group Fddd).", "Magnetism: undecided, since the lowest states are too close to rank with confidence. One has a net moment of 13.9 μB per formula unit, and the results here are for another, which is antiferromagnetic, with no net moment. Spins are parallel out to 4.28 Å, and opposed in all of the Eu–Eu pairs at 5.14 Å and in none at 6.32 Å. The spins form (100) layers 1.8 to 3.0 Å apart, two up and two down. The moments within atomic spheres, whose radii are about 0.4 of each atom's shortest bond and so grow with it, are Eu ±6.71 μB.", "No state is clearly lower than this one, of those found from six collinear starts. On the structure relaxed from parallel spins, rougher runs with fewer k-points give the states these energies in meV per Eu, by the share of Eu–Eu pairs that are opposed: none at 4.28 Å, none at 5.14 Å and all at 6.32 Å, −4.4; all at 4.28 Å, half at 5.14 Å and all at 6.32 Å, −4.3; none at 4.28 Å, all at 5.14 Å and all at 6.32 Å, −3.6; this order (none at 4.28 Å, all at 5.14 Å and none at 6.32 Å), −3.4; parallel, 0. With the full k-points, and relaxed only where that promised a gain, this state lies 2.4 meV per Eu below parallel spins. Relaxing this order promised next to no gain, so its structure is the one to which the parallel start relaxed. The list leaves out further states, from −3.4 up.", "Band gap (vdW-DF2): none, or under 0.05 eV, as the valence and conduction bands touch or nearly do. The density of states at the Fermi level, averaged over about 0.1 eV, is 0.38 per eV per atom. But vdW-DF2 puts europium's filled 4f states too high, which often closes a gap. The electrons here nearly fill whole bands, so the real crystal may well be a semiconductor."], "on_the_method": {"caveats": ["The density of states at the Fermi level, averaged over about 0.1 eV, is 0.38 per eV per atom. But vdW-DF2 puts europium's filled 4f states too high, which often closes a gap."]}}, "run_times": {"this_calculation": ["The learned potential PET-OMat, first guess at the structure, which DFT may not use (24 atoms): 8 s on 4 vCPUs (Intel Xeon).", "VASP, vdW-DF2 single point, 12 runs (spin-polarised): from 3.0 min (24 atoms, 8 k-points, light settings) to 1.7 h (48 atoms, 54 k-points) on 32 vCPUs, summing to 4.4 h.", "The learned potential PET-OMat, finite-difference Hessian to precondition DFT's relaxation (24 atoms): 10 s on 4 vCPUs (Intel Xeon).", "VASP, vdW-DF2 relaxation (24 atoms, 45 k-points, spin-polarised, 5 steps): 38 min on 32 vCPUs (AMD EPYC).", "VASP, vdW-DF2 single point with band energies (24 atoms, 108 k-points, bands at 55 k-points, spin-polarised): 34 min on 32 vCPUs (AMD EPYC).", "Together these used 178 vCPU-hours."]}}